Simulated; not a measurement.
{"material": "ScPtP", "space_group": "Pnma (62)", "method": "Plane-wave PAW DFT in our DFT code, on a perfect, fully ordered crystal, which may really be disordered, or stable only at another pressure or temperature. The main method, r²SCAN, relaxed it at 0 K within its space group, and searched its primitive cell for a lower electronic or magnetic state. Its Fermi surface is in r²SCAN, PBEsol, LAK (the meta-GGA of Lebeda, Aschebrock and Kümmel), HSE06 and r²SCAN with spin–orbit coupling, all from that structure and any moments, with no further search. Spin–orbit coupling is left out unless it's named. The interpolated bands were cut into sheets at a row of energies, for a thermal mean at 295 K, and Chambers's formula was summed over the electrons' semiclassical orbits on them, without magnetic breakdown. Except in any section on phonons, the scattering isn't calculated. Every state is assumed to have either the same mean free path λ or the same relaxation time, whose size then cancels from the weak-field Hall coefficient.", "definitions": "The Hall tensor R is that of E = (R B) × J, and is negative for electrons. Its mean is a third of its trace. The Hall density is 1/|eR|, from that mean, and counts the carriers only for a single round pocket. ρλ is the resistivity times an equal path, and its mean is that of the mean conductivity. The Hall mobility is the size of the mean R over the mean resistivity, so in an anisotropic metal it mixes directions. It's left out where the anisotropy is extreme, or puts it above the mobility for every choice of axes. The ballistic conductance is per area of the named plane. x lies along a, y in the plane of a and b, and z at right angles to both.", "tests": "Our tests, as shares of a Hall tensor's largest component (or of 0.5e-10 m³/C, if that is more), for assumed scattering: in the main method, finer meshes and sheets moved about 4,000 metals' tensors at 0 K by a median 0.3%, about one in 100 by over 10%, and the worst by 56%. Our own sum over the triangles stands in for the orbits where the usual sheets failed, where ρλ differs over tenfold between directions, or where the tensors at 0 and 295 K lie very far apart. In PBEsol, VASP with BoltzTraP2 repeated 131 cells of up to 8 atoms within a median 2.5% for equal paths and 5% for equal times, though a tenth were over about 20% off, and the worst 73%. The finer settings moved the mean transverse magnetoresistance at 100 T nm by a median 0.3% of itself and up to 20%, where it's over 0.001%. HSE06's k-mesh is twice as coarse as the others', and neither it nor the phonons' meshes were tested.", "lab_check": "Our Hall coefficients missed their lab check, which was fixed beforehand for equal paths. In 15 nonmagnetic compounds at room temperature, two of them silicides and none an aluminide, the main method's differed from the measured ones by a median 59%, with one sign wrong, and 5 of 14 elements' signs were wrong too. For equal times the compounds' differed by 57%, with no sign wrong. With the phonons' own scattering they differed by 39%, with no sign wrong, in the 14 that gave a value. Most of the measurements are of films or were read off figures, and three doubtful ones were left out. Other studies of three of our worst misses, which we looked for only afterwards, differ from those used by up to tenfold and lie nearer to ours, so these figures may overstate our errors up to twofold.", "series": ["Crystals in Pnma with 4 Pt, 4 Sc and 4 X in the primitive cell: Hall coefficients"], "doubts": ["Some of these results are doubtful; see the notes after them."], "with_the_phonons'_scattering": "Its phonons weren't calculated, so its stability is unchecked too.", "Hall_coefficient_at_295_K_for_assumed_scattering_1e-10_m3_C": {"r²SCAN": {"equal_mean_free_paths": {"field along a": 51.2, "field along b": 28.3, "field along c": -29.3, "mean": 16.7}, "equal_relaxation_times": {"field along a": 48.4, "field along b": 19.6, "field along c": -65.7, "mean": 0.808}}, "PBEsol": {"equal_mean_free_paths": {"field along a": 59.2, "field along b": 35.1, "field along c": -0.274, "mean": 31.4}, "equal_relaxation_times": {"field along a": 28.0, "field along b": 17.3, "field along c": -52.9, "mean": -2.52}}, "LAK": {"equal_mean_free_paths": {"field along a": 59.4, "field along b": 38.8, "field along c": -40.3, "mean": 19.3}, "equal_relaxation_times": {"field along a": 64.7, "field along b": 29.2, "field along c": -63.4, "mean": 10.2}}, "HSE06": {"equal_mean_free_paths": {"field along a": 36.1, "field along b": 16.7, "field along c": -55.6, "mean": -0.953}, "equal_relaxation_times": {"field along a": 61.5, "field along b": 21.1, "field along c": -90.0, "mean": -2.44}}, "r²SCAN with spin–orbit coupling": {"equal_mean_free_paths": {"field along a": 61.0, "field along b": 45.2, "field along c": -34.5, "mean": 23.9}, "equal_relaxation_times": {"field along a": 65.4, "field along b": 34.9, "field along c": -54.5, "mean": 15.3}}}, "its_mean_for_equal_paths": {"sign": "The methods disagree on its sign.", "range_across_methods_1e-10_m3_C": 32.4, "as_percent_of_their_mean_size": 180.0, "equal_times_give_the_opposite_sign_in": ["PBEsol"]}, "from_that_mean": {"r²SCAN": {"sign": "as of holes", "Hall_density_1e22_per_cm3": 0.373, "Hall_density_per_atom": 0.0589, "Hall_mobility_for_each_nm_of_path_cm2_V_s": 1.08}, "LAK": {"sign": "as of holes", "Hall_density_1e22_per_cm3": 0.324, "Hall_density_per_atom": 0.0511, "Hall_mobility_for_each_nm_of_path_cm2_V_s": 1.16}, "r²SCAN with spin–orbit coupling": {"sign": "as of holes", "Hall_density_1e22_per_cm3": 0.261, "Hall_density_per_atom": 0.0412, "Hall_mobility_for_each_nm_of_path_cm2_V_s": 1.33}}, "by_band_in_r²SCAN_for_equal_paths": {"about": "The bands near the Fermi level, upwards in energy, but for those with next to no part. Two that a screw axis sticks together on a face of the zone count as one.", "bands": [{"percent_of_the_conductivity": 49.6, "part_of_the_mean_Hall_coefficient_1e-10_m3_C": 125.0}, {"percent_of_the_conductivity": 50.4, "part_of_the_mean_Hall_coefficient_1e-10_m3_C": -108.0}]}, "magnetoresistance": {"about": "The rise of the resistivity in a field, in % and to no finer than 0.001, for equal paths. It depends only on the field times the path. A mean is over fields and currents along x, y and z. These values have no lab check.", "transverse_mean": {"r²SCAN": {"100 T nm": 4.4, "1000 T nm": 200.0}, "PBEsol": {"100 T nm": 4.1, "1000 T nm": 200.0}, "LAK": {"100 T nm": 4.8, "1000 T nm": 210.0}, "HSE06": {"100 T nm": 4.4, "1000 T nm": 180.0}, "r²SCAN with spin–orbit coupling": {"100 T nm": 5.4, "1000 T nm": 220.0}}, "longitudinal_mean": {"r²SCAN": {"100 T nm": 1.4, "1000 T nm": 33.0}, "PBEsol": {"100 T nm": 1.2, "1000 T nm": 26.0}, "LAK": {"100 T nm": 1.5, "1000 T nm": 34.0}, "HSE06": {"100 T nm": 1.4, "1000 T nm": 35.0}, "r²SCAN with spin–orbit coupling": {"100 T nm": 1.1, "1000 T nm": 20.0}}, "in_r²SCAN_at_100_T_nm": {"field along x": {"current along x": 1.9, "current along y": 5.0, "current along z": 6.1}, "field along y": {"current along x": 1.4, "current along y": 0.4, "current along z": 2.0}, "field along z": {"current along x": 6.5, "current along y": 5.5, "current along z": 1.9}}}, "Fermi_surface": {"r²SCAN": {"rho_lambda_1e-16_ohm_m2": {"along a": 182.0, "along b": 122.0, "along c": 178.0, "mean": 155.0}, "mean_speed_1e5_m_s": 3.95, "ballistic_conductance_1e15_S_m2": {"(001)": 0.0457, "(100)": 0.044, "(010)": 0.0556, "(110)": 0.0534, "(101)": 0.0426, "(011)": 0.0538, "(111)": 0.052}}, "PBEsol": {"rho_lambda_1e-16_ohm_m2": {"along a": 173.0, "along b": 123.0, "along c": 156.0, "mean": 148.0}, "mean_speed_1e5_m_s": 3.78, "ballistic_conductance_1e15_S_m2": {"(001)": 0.0496, "(100)": 0.0457, "(010)": 0.0565, "(110)": 0.0544, "(101)": 0.0464, "(011)": 0.0554, "(111)": 0.0536}}, "LAK": {"rho_lambda_1e-16_ohm_m2": {"along a": 203.0, "along b": 128.0, "along c": 189.0, "mean": 166.0}, "mean_speed_1e5_m_s": 4.0, "ballistic_conductance_1e15_S_m2": {"(001)": 0.0426, "(100)": 0.04, "(010)": 0.0528, "(110)": 0.0503, "(101)": 0.0394, "(011)": 0.0509, "(111)": 0.0489}}, "HSE06": {"rho_lambda_1e-16_ohm_m2": {"along a": 190.0, "along b": 113.0, "along c": 207.0, "mean": 159.0}, "mean_speed_1e5_m_s": 4.81, "ballistic_conductance_1e15_S_m2": {"(001)": 0.042, "(100)": 0.0426, "(010)": 0.0579, "(110)": 0.0549, "(101)": 0.0398, "(011)": 0.055, "(111)": 0.0527}}, "r²SCAN with spin–orbit coupling": {"rho_lambda_1e-16_ohm_m2": {"along a": 196.0, "along b": 150.0, "along c": 203.0, "mean": 180.0}, "mean_speed_1e5_m_s": 3.63, "ballistic_conductance_1e15_S_m2": {"(001)": 0.0396, "(100)": 0.0397, "(010)": 0.0463, "(110)": 0.0451, "(101)": 0.0379, "(011)": 0.0451, "(111)": 0.0441}}}, "at_0_K": {"Hall_coefficient_1e-10_m3_C": {"r²SCAN": {"equal_mean_free_paths": {"field along a": 63.2, "field along b": 35.8, "field along c": -24.8, "mean": 24.7}, "equal_relaxation_times": {"field along a": 53.8, "field along b": 21.1, "field along c": -62.0, "mean": 4.31}}, "PBEsol": {"equal_mean_free_paths": {"field along a": 70.3, "field along b": 37.9, "field along c": 6.93, "mean": 38.4}, "equal_relaxation_times": {"field along a": 35.6, "field along b": 18.5, "field along c": -50.7, "mean": 1.15}}, "LAK": {"equal_mean_free_paths": {"field along a": 69.2, "field along b": 44.4, "field along c": -36.2, "mean": 25.8}, "equal_relaxation_times": {"field along a": 71.0, "field along b": 31.3, "field along c": -58.9, "mean": 14.5}}, "HSE06": {"equal_mean_free_paths": {"field along a": 32.2, "field along b": 11.6, "field along c": -38.7, "mean": 1.69}, "equal_relaxation_times": {"field along a": 61.5, "field along b": 20.6, "field along c": -83.7, "mean": -0.54}}, "r²SCAN with spin–orbit coupling": {"equal_mean_free_paths": {"field along a": 74.0, "field along b": 52.9, "field along c": -31.1, "mean": 31.9}, "equal_relaxation_times": {"field along a": 77.3, "field along b": 37.9, "field along c": -47.4, "mean": 22.6}}}, "largest_change_of_a_component_with_finer_meshes_and_sheets_in_r²SCAN": {"equal_mean_free_paths": {"1e-10_m3_C": 0.2, "percent_of_the_largest_component": 0.3}, "equal_relaxation_times": {"1e-10_m3_C": 0.14, "percent_of_the_largest_component": 0.2}}}, "copper_calculated_likewise": {"Hall_coefficient_at_295_K_1e-10_m3_C": {"with_the_phonons'_scattering": {"r²SCAN": -0.399, "PBEsol": -0.389, "RPBE": -0.477}, "equal_mean_free_paths": {"r²SCAN": -0.357, "PBEsol": -0.358, "LAK": -0.35, "HSE06": -0.375}, "equal_relaxation_times": {"r²SCAN": -0.452, "PBEsol": -0.453, "LAK": -0.444, "HSE06": -0.472}}, "transverse_magnetoresistance_at_100_T_nm_percent": {"r²SCAN": 0.027, "PBEsol": 0.027, "LAK": 0.027, "HSE06": 0.028}}, "structure_in_r²SCAN": {"conventional_cell": {"lengths_A": [6.6751, 3.8288, 7.4117], "angles_deg": [90.0, 90.0, 90.0]}, "primitive_vectors_A": [[6.6751, 0.0, 0.0], [0.0, 3.8288, 0.0], [0.0, 0.0, 7.4117]], "fractional_sites": [["Sc", 0.0319, 0.25, 0.1818], ["Sc", 0.4681, 0.75, 0.6818], ["Sc", 0.9681, 0.75, 0.8182], ["Sc", 0.5319, 0.25, 0.3182], ["Pt", 0.1558, 0.25, 0.5596], ["Pt", 0.3442, 0.75, 0.0596], ["Pt", 0.8442, 0.75, 0.4404], ["Pt", 0.6558, 0.25, 0.9404], ["P", 0.2424, 0.25, 0.8742], ["P", 0.2576, 0.75, 0.3742], ["P", 0.7576, 0.75, 0.1258], ["P", 0.7424, 0.25, 0.6258]]}, "notes_on_the_results": {"doubts": ["In r²SCAN, LAK, HSE06 and r²SCAN with spin–orbit coupling its Fermi surface is small, so a slight shift of its bands or slight doping could change these values greatly.", "In r²SCAN its bands' parts of the mean Hall coefficient for equal paths nearly cancel, so unequal scattering could change even its sign."]}, "run_times": ["r²SCAN relaxation of the crystal, with a search for lower electronic states, in our DFT code (12 atoms): 155 s on 32 vCPUs (AMD EPYC).", "r²SCAN Fermi sheets at 295 K, with their orbits in a magnetic field, in our DFT code (12 atoms): 128 s on 16 vCPUs (Intel Xeon).", "r²SCAN Fermi sheets at 0 K, with their orbits in a magnetic field, in our DFT code, 2 runs (12 atoms): 82 to 104 s each on 16 vCPUs (AMD EPYC 9755, Intel Xeon).", "PBEsol Fermi sheets at 295 K, with their orbits in a magnetic field, in our DFT code (12 atoms): 60 s on 16 vCPUs (AMD EPYC).", "PBEsol Fermi sheets at 0 K, with their orbits in a magnetic field, in our DFT code (12 atoms): 31 s on 16 vCPUs (Intel Xeon).", "LAK Fermi sheets at 295 K, with their orbits in a magnetic field, in our DFT code (12 atoms): 116 s on 16 vCPUs (AMD EPYC 9755).", "LAK Fermi sheets at 0 K, with their orbits in a magnetic field, in our DFT code (12 atoms): 46 s on 16 vCPUs (AMD EPYC).", "HSE06 Fermi sheets at 295 K, with their orbits in a magnetic field, in our DFT code (12 atoms): 175 s on 16 vCPUs (Intel Xeon).", "HSE06 Fermi sheets at 0 K, with their orbits in a magnetic field, in our DFT code (12 atoms): 209 s on 16 vCPUs (AMD EPYC 9755).", "r²SCAN with spin–orbit coupling Fermi sheets at 295 K, with their orbits in a magnetic field, in our DFT code (12 atoms): 573 s on 16 vCPUs (Intel Xeon).", "r²SCAN with spin–orbit coupling Fermi sheets at 0 K, with their orbits in a magnetic field, in our DFT code (12 atoms): 190 s on 16 vCPUs (Intel Xeon)."]}